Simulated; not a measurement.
{"formula": "MgCdSe2", "space_group": "P3m1", "property": "point defect", "of": {"defect": "Mg vacancy"}, "method": {"name": "HSE06 supercell at one k-point, with the atoms held where r²SCAN+rVV10 left them after a search in PBEsol, and corrected for its size", "program": "VASP 6.6.1, with our DFT code for the band gap and the permittivities, and pydefect 0.10.1 for the correction", "known_error": "This sort of defect wasn't checked systematically, but donors' levels deeper than 0.1 eV were 0.3 eV from measured ones on average, and anion vacancies' 0.5 eV; it binds localised holes less deeply than our study in r²SCAN, by up to 2 eV in the widest gaps."}, "notes": ["Charges from +4 to −2 were calculated, in a supercell of 48 atoms whose images lie 11.0 Å apart. There, at one mean-value k-point, away from Γ, VASP relaxed 48 defect structures with PBEsol, and then, with r²SCAN+rVV10, the best at each charge that the defect held. A relaxation stops, often at its first step in the second functional, once it is predicted to gain under 4 meV more in the first or 8 meV in the second, and that gain is counted. One that runs out of steps may have up to 50 meV left. The size correction (after Kumagai and Oba) uses a static permittivity of 7.8 to 8.2 by axis.", "At a charge of 0 or above, the vacancy's holes can bond the anions around it in many ways. So further starting structures brought those anions together, or moved one towards the empty site. The most promising new structures, if any, were also relaxed in r²SCAN+rVV10, and count where it finds them clearly lower. A still lower one isn't ruled out.", "The remaining notes are on the crystal's structure and ground state.", "The gap in r²SCAN+rVV10 is typically 20 to 30% too narrow, by our tests."], "caution": "Some of these results are doubtful; see the notes after them.", "values": {"host_band_gap_eV": 2.36, "stable_charges": [2, 0, -1, -2], "transition_levels": [{"charges": "+2/0", "above_valence_band_eV": 0.79, "below_conduction_band_eV": 1.57}, {"charges": "0/-1", "above_valence_band_eV": 0.81, "below_conduction_band_eV": 1.55}, {"charges": "-1/-2", "above_valence_band_eV": 0.9, "below_conduction_band_eV": 1.46}]}, "structure": {"cell": {"a": 4.262, "c": 6.922}, "sites": [["Mg", "1a", 0, 0, 0], ["Cd", "1b", "1/3", "2/3", 0.4932], ["Se", "1a", 0, 0, 0.6285], ["Se", "1b", "1/3", "2/3", 0.1111]], "relaxed_in": "r²SCAN+rVV10", "starting_structure": "a calculated one from the Open Quantum Materials Database"}, "ground_state": {"method": "r²SCAN+rVV10", "program": "our DFT code", "energy_above_hull_meV_per_atom": 13, "magnetic_order": "none"}, "notes_on_the_results": {"notes": ["VASP then ran HSE06 on seven of the defect's structures and on the perfect cell, with the atoms held. Those are the states that were stable in r²SCAN or might become so, and the hybrid hasn't tested any other charge. The valence-band top is the perfect cell's highest level, moved by r²SCAN's step from its k-point to the true top, and the gap of 2.4 eV is HSE06's by our DFT code.", "As the Fermi level rises through the gap, the defect's charge goes from +2 to 0, then −1, then −2. (+2/0) lies 0.79 eV above the valence-band top and 1.57 eV below the conduction-band bottom. It takes more than one electron at once (negative U), and there the charge +1 lies 0.37 eV higher. (0/−1) lies 0.81 eV above the valence-band top and 1.55 eV below the conduction-band bottom. (−1/−2) lies 0.90 eV above the valence-band top and 1.46 eV below the conduction-band bottom.", "Counting from the valence-band top, the study from r²SCAN+rVV10's energies, in the same gap, has (+2/−1) unsettled at 0.49 eV; (−1/−2) at 1.33 eV. That study's energy at a charge of −1 isn't plain r²SCAN's, whose self-interaction tends to spread a carrier. The trapped hole's energy is taken from its orbital, as calculated in the same structure without that carrier.", "At a charge of −2, its 4 nearest Se (at first 2.58 Å away) move about 0.1 Å inwards. At a charge of −1, with one unpaired electron and 75% of the atoms' spin on one Se, its 4 nearest Se (at first 2.58 Å away) move by up to 0.3 Å outwards and 0.2 Å inwards. At a charge of 0, one Se atom nearby moves 1.1 Å towards the site, and then has 1 Se at 2.45 Å and 2 Mg at 2.69 to 2.73 Å, while one other Se atom moves 0.6 Å. At a charge of +2, one Se atom nearby moves 3.1 Å, into the empty site, and then has 3 Se at 2.60 Å.", "With self-interaction taken out, the study in r²SCAN traps a hole 1.33 eV from the valence-band top, at a charge of −1. Methods can differ by half an eV or more on such a carrier, even on one structure.", "At a charge of +2 it has in effect become Se on Mg's site beside a vacancy of Se. No barrier to that change was calculated, so a plain vacancy may persist, with other levels. Only the nearest neighbours are listed, so longer bonds may be left out.", "The charge −1 is stable by only 0.04 eV, which is within this method's error, so it may not be stable at all."]}, "run_times": {"this_property": ["Our DFT code, r²SCAN single point, 2 runs (4 atoms): 7 s (108 k-points) and 9 s (450 k-points) on 4 vCPUs (AMD EPYC).", "Our DFT code, r²SCAN single point with band energies, 2 runs (4 atoms, 108 k-points): 6 s (bands at 3 k-points) and 8 s (bands at 69 k-points) on 4 vCPUs (AMD EPYC).", "Our DFT code, HSE06 single point (4 atoms, 108 k-points): 12 s on 16 vCPUs (Intel Xeon).", "Our DFT code, r²SCAN single point with band energies (4 atoms, 240 k-points, bands at 4 k-points): 10 s on 4 vCPUs (Intel Xeon).", "Our DFT code, r²SCAN DFPT Γ-point phonons, permittivity and Born charges with their ground state (4 atoms, 196 k-points, further k-points of its own for the field's response): 58 s on 4 vCPUs (Intel Xeon).", "pydefect, finite-size charge corrections, 59 runs: 2 to 3 s each on 4 vCPUs (AMD EPYC), summing to 2.0 min.", "Its runs, timed or not, include those on the perfect crystal, and the semilocal search for the defect's structures."]}}